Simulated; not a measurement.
{"material": "amorphous Ge₀.₉La₀.₁O₁.₄₂N₀.₃₅ on Si₃Ge", "family": "amorphous insulators on silicon, germanium and other cubic channels", "design": {"channel": "Si3Ge", "host": "Ge", "guest": "La", "share": 0.1, "nitrogen": 0.2}, "what": "one cell of amorphous Ge₀.₉La₀.₁O₁.₄₂N₀.₃₅", "formula": "La4Ge36N14O57", "method": "Quenched from the melt with the learned potential PET-MAD, which also gave the vibrations, and relaxed with its cell in r²SCAN (our DFT code). The gap with vibrations is from one snapshot, so its difference from the gap at rest is noisy. A gap is at Γ. It passes over one filled level for every 20 anions, and up to as many empty ones that are spread over fewer than ten atoms. The optical permittivity is from r²SCAN in VASP.", "check_against_measurements": {"summary": "This method failed its check, against internal photoemission from one group on 12 channels and photoemission from seven groups on silicon. Between channels, a change in the insulator's conduction edge over the channel's valence edge was 0.68 eV off (root mean square), where 0.5 was allowed and predicting no change gives 0.70. A change of insulator was 0.69 eV off for electrons, against 0.64, and 0.87 for holes, against 0.92. Without silica, both were about twice as far off as predicting no change. Against internal photoemission, the conduction edges of insulators other than silica lay 0.5 eV too low on silicon, on average, and 0.5 eV too high on germanium. Barriers for holes were 0.7 eV too high on average, and Al₂O₃'s and HfO₂'s on silicon 0.9 to 2.3 eV too high. Nine of the alloy channels weren't compared, SiGe among them. The channel's gap, which the barrier for electrons subtracts, is unchecked, as are the density, the permittivity and the bonds.", "properties": {}}, "caveats": ["By our own rule, a cell is partly crystallised if its cations' strongest Bragg peak is over half a perfect crystal's. Glassy ones have 0.15 to 0.4 of it, and some lie between.", "The hybrid's gaps of these glasses can miss those of real films by about 2 eV either way. Silica's is 9.9 eV against a measured 8.9 (Afanas'ev and Stesmans, 2000)."], "quench_ps": 14.7, "partly_crystallised": false, "density_g_cm3": 4.015, "optical_permittivity_zz": 3.128, "gap_ev": {"r2scan": 2.901, "hse06": 3.855, "dielectric_dependent_pbe0": 5.168, "dielectric_dependent_pbe0_with_vibrations": 5.053}, "cations": {"Ge": {"anions_around": 4.028, "median_bond_angstrom": 1.774}, "La": {"anions_around": 5.75, "median_bond_angstrom": 2.508}}, "largest_force_left_ev_angstrom": 0.067, "structure_from_learned_potential": {"lattice_angstrom": [[12.088, 0.0, 0.0], [0.0, 12.088, 0.0], [0.0, 0.0, 12.088]], "sites_fractional": [["O", 0.2201, 0.9862, 0.4802], ["O", 0.118, 0.3906, 0.6408], ["O", 0.258, 0.7901, 0.7973], ["O", 0.2808, 0.9689, 0.6908], ["Ge", 0.4068, 0.309, 0.5139], ["Ge", 0.8781, 0.5565, 0.4607], ["Ge", 0.6971, 0.9141, 0.7229], ["Ge", 0.5555, 0.6501, 0.5029], ["O", 0.5248, 0.5877, 0.63], ["O", 0.2424, 0.3027, 0.8108], ["N", 0.1233, 0.1412, 0.6489], ["Ge", 0.8957, 0.1256, 0.3699], ["O", 0.4549, 0.4041, 0.7565], ["O", 0.2886, 0.5064, 0.1785], ["O", 0.5716, 0.062, 0.9616], ["Ge", 0.5159, 0.0132, 0.656], ["Ge", 0.738, 0.969, 0.5144], ["O", 0.4287, 0.9991, 0.5382], ["O", 0.7871, 0.1044, 0.4701], ["Ge", 0.804, 0.4394, 0.1317], ["O", 0.6484, 0.675, 0.016], ["Ge", 0.1959, 0.2717, 0.6756], ["O", 0.3495, 0.4371, 0.9747], ["Ge", 0.912, 0.1614, 0.1163], ["O", 0.2385, 0.7281, 0.4158], ["O", 0.2714, 0.272, 0.1289], ["Ge", 0.5101, 0.7025, 0.9821], ["O", 0.8789, 0.6752, 0.3799], ["O", 0.7624, 0.4671, 0.4525], ["N", 0.6768, 0.7746, 0.2603], ["O", 0.4582, 0.7602, 0.4984], ["O", 0.9295, 0.0627, 0.7966], ["N", 0.3077, 0.218, 0.5843], ["Ge", 0.1576, 0.2402, 0.2094], ["O", 0.8909, 0.5861, 0.5999], ["O", 0.5369, 0.1372, 0.2501], ["N", 0.348, 0.4477, 0.5353], ["O", 0.9669, 0.8501, 0.8854], ["O", 0.1987, 0.1415, 0.3061], ["Ge", 0.8143, 0.5316, 0.938], ["Ge", 0.7137, 0.7597, 0.122], ["Ge", 0.6115, 0.9258, 0.9531], ["O", 0.2354, 0.6447, 0.977], ["La", 0.2142, 0.5249, 0.3987], ["O", 0.5425, 0.2793, 0.5568], ["O", 0.6069, 0.9387, 0.4281], ["O", 0.3929, 0.294, 0.3674], ["N", 0.83, 0.6533, 0.843], ["Ge", 0.2546, 0.0766, 0.5926], ["N", 0.8435, 0.1016, 0.235], ["Ge", 0.4069, 0.5045, 0.66], ["Ge", 0.2629, 0.815, 0.3049], ["La", 0.6703, 0.0076, 0.2462], ["O", 0.0558, 0.1973, 0.1198], ["N", 0.73, 0.889, 0.8655], ["O", 0.3918, 0.8888, 0.3196], ["O", 0.6593, 0.8979, 0.0861], ["Ge", 0.1532, 0.528, 0.6752], ["Ge", 0.6586, 0.4705, 0.3469], ["O", 0.9496, 0.0267, 0.0482], ["Ge", 0.5068, 0.2714, 0.2787], ["Ge", 0.8401, 0.7886, 0.9111], ["Ge", 0.3033, 0.6618, 0.8486], ["O", 0.8091, 0.8991, 0.4033], ["N", 0.8873, 0.3369, 0.1953], ["O", 0.4821, 0.3625, 0.1653], ["Ge", 0.5435, 0.1643, 0.8616], ["O", 0.8798, 0.5516, 0.0671], ["N", 0.2865, 0.5662, 0.7338], ["O", 0.547, 0.553, 0.3931], ["Ge", 0.1387, 0.0249, 0.3642], ["Ge", 0.9831, 0.9916, 0.9169], ["O", 0.0592, 0.5974, 0.7635], ["O", 0.6876, 0.7072, 0.4951], ["Ge", 0.9675, 0.3618, 0.3156], ["O", 0.4929, 0.8427, 0.9489], ["O", 0.4419, 0.2426, 0.9287], ["O", 0.6264, 0.331, 0.3392], ["Ge", 0.4698, 0.8934, 0.4421], ["Ge", 0.3001, 0.6344, 0.1052], ["La", 0.7101, 0.2523, 0.6176], ["Ge", 0.3521, 0.389, 0.1113], ["Ge", 0.2792, 0.9438, 0.8489], ["Ge", 0.7635, 0.2897, 0.9094], ["O", 0.7879, 0.8718, 0.6192], ["O", 0.7168, 0.5171, 0.2238], ["N", 0.6646, 0.0462, 0.6375], ["O", 0.9897, 0.484, 0.3985], ["Ge", 0.3712, 0.3479, 0.8607], ["O", 0.1212, 0.001, 0.8521], ["N", 0.6652, 0.2301, 0.814], ["Ge", 0.9164, 0.5808, 0.74], ["N", 0.8477, 0.3521, 0.7877], ["N", 0.731, 0.4142, 0.9949], ["O", 0.8252, 0.1966, 0.0033], ["O", 0.1393, 0.6022, 0.5525], ["Ge", 0.0498, 0.0322, 0.7169], ["O", 0.0055, 0.0394, 0.4122], ["O", 0.9374, 0.2593, 0.4149], ["O", 0.1584, 0.9115, 0.2781], ["O", 0.4406, 0.666, 0.1036], ["La", 0.1891, 0.8001, 0.6029], ["O", 0.5505, 0.8809, 0.7134], ["O", 0.447, 0.639, 0.8697], ["Ge", 0.7616, 0.7619, 0.3778], ["O", 0.05, 0.912, 0.6406], ["O", 0.2357, 0.7267, 0.1932], ["O", 0.116, 0.3566, 0.2897], ["O", 0.8413, 0.7742, 0.0558], ["O", 0.4614, 0.1027, 0.7544], ["N", 0.8763, 0.4507, 0.8141]]}, "structure_after_r2scan": {"lattice_angstrom": [[12.168, 0.117, -0.268], [0.117, 12.105, -0.088], [-0.268, -0.088, 12.02]], "sites_fractional": [["O", 0.2199, 0.9885, 0.4781], ["O", 0.1157, 0.3966, 0.628], ["O", 0.2611, 0.793, 0.7935], ["O", 0.279, 0.9695, 0.6893], ["Ge", 0.4025, 0.3053, 0.514], ["Ge", 0.8769, 0.552, 0.4686], ["Ge", 0.7072, 0.9185, 0.7261], ["Ge", 0.5566, 0.6488, 0.5048], ["O", 0.5238, 0.5855, 0.6296], ["O", 0.2409, 0.3171, 0.8037], ["N", 0.1235, 0.1444, 0.6514], ["Ge", 0.8972, 0.1239, 0.3697], ["O", 0.4543, 0.4078, 0.7598], ["O", 0.2919, 0.5108, 0.1772], ["O", 0.5643, 0.054, 0.9603], ["Ge", 0.524, 0.0187, 0.6532], ["Ge", 0.744, 0.9723, 0.5175], ["O", 0.4308, 0.9988, 0.5379], ["O", 0.7955, 0.1032, 0.4715], ["Ge", 0.7942, 0.4389, 0.1313], ["O", 0.6543, 0.6726, 0.0158], ["Ge", 0.1918, 0.2772, 0.6691], ["O", 0.349, 0.4371, 0.9763], ["Ge", 0.905, 0.1643, 0.1162], ["O", 0.2365, 0.7313, 0.4107], ["O", 0.262, 0.2771, 0.1266], ["Ge", 0.5152, 0.6977, 0.9822], ["O", 0.8773, 0.6724, 0.3921], ["O", 0.7619, 0.4651, 0.4553], ["N", 0.6792, 0.7703, 0.2595], ["O", 0.4615, 0.7611, 0.4967], ["O", 0.9289, 0.0634, 0.7937], ["N", 0.2997, 0.2195, 0.5791], ["Ge", 0.1533, 0.2449, 0.2076], ["O", 0.8939, 0.5793, 0.6085], ["O", 0.538, 0.1326, 0.2525], ["N", 0.3448, 0.4461, 0.5322], ["O", 0.9711, 0.8516, 0.8902], ["O", 0.1944, 0.1463, 0.3064], ["Ge", 0.822, 0.5252, 0.9381], ["Ge", 0.7213, 0.757, 0.1234], ["Ge", 0.613, 0.9197, 0.9489], ["O", 0.2403, 0.6478, 0.9711], ["La", 0.2097, 0.5262, 0.3953], ["O", 0.5362, 0.2762, 0.5622], ["O", 0.608, 0.9392, 0.4282], ["O", 0.3901, 0.2874, 0.366], ["N", 0.8422, 0.6516, 0.8528], ["Ge", 0.2517, 0.0786, 0.5936], ["N", 0.8403, 0.1023, 0.2329], ["Ge", 0.4064, 0.5056, 0.6581], ["Ge", 0.2643, 0.8168, 0.3012], ["La", 0.6722, 0.0041, 0.2467], ["O", 0.0477, 0.2015, 0.1197], ["N", 0.7357, 0.8873, 0.8699], ["O", 0.3911, 0.889, 0.319], ["O", 0.661, 0.8939, 0.0855], ["Ge", 0.1511, 0.5324, 0.6697], ["Ge", 0.6551, 0.4663, 0.3485], ["O", 0.9493, 0.0293, 0.0472], ["Ge", 0.5047, 0.2662, 0.2832], ["Ge", 0.8491, 0.7874, 0.9184], ["Ge", 0.3055, 0.6634, 0.8447], ["O", 0.8074, 0.8958, 0.4075], ["N", 0.8776, 0.3345, 0.1977], ["O", 0.4775, 0.3555, 0.1685], ["Ge", 0.5385, 0.1606, 0.8638], ["O", 0.8711, 0.5514, 0.0784], ["N", 0.2867, 0.5708, 0.7262], ["O", 0.5456, 0.5518, 0.3931], ["Ge", 0.139, 0.0274, 0.3577], ["Ge", 0.9852, 0.994, 0.9168], ["O", 0.0638, 0.5971, 0.7638], ["O", 0.6871, 0.7052, 0.4991], ["Ge", 0.9652, 0.3605, 0.3163], ["O", 0.4963, 0.8362, 0.943], ["O", 0.435, 0.2393, 0.9264], ["O", 0.623, 0.3274, 0.3466], ["Ge", 0.4736, 0.8939, 0.4419], ["Ge", 0.3075, 0.6355, 0.1016], ["La", 0.7116, 0.2623, 0.6344], ["Ge", 0.3481, 0.3881, 0.1122], ["Ge", 0.2834, 0.9451, 0.8462], ["Ge", 0.7594, 0.2927, 0.9023], ["O", 0.7949, 0.8739, 0.6231], ["O", 0.7047, 0.5105, 0.224], ["N", 0.6712, 0.0482, 0.6378], ["O", 0.9855, 0.48, 0.4034], ["Ge", 0.3716, 0.3513, 0.8592], ["O", 0.1217, 0.0041, 0.8544], ["N", 0.6547, 0.2246, 0.8177], ["Ge", 0.9211, 0.5685, 0.7515], ["N", 0.8319, 0.3477, 0.7833], ["N", 0.7287, 0.417, 0.9898], ["O", 0.8173, 0.1979, 0.0023], ["O", 0.1356, 0.6082, 0.5467], ["Ge", 0.0499, 0.0391, 0.7182], ["O", 0.0073, 0.0322, 0.4042], ["O", 0.9518, 0.2533, 0.4119], ["O", 0.1611, 0.9153, 0.2694], ["O", 0.4474, 0.6634, 0.1022], ["La", 0.1814, 0.8045, 0.5957], ["O", 0.5606, 0.889, 0.7165], ["O", 0.4481, 0.6338, 0.8685], ["Ge", 0.7594, 0.7587, 0.384], ["O", 0.0489, 0.921, 0.6367], ["O", 0.2443, 0.7324, 0.1843], ["O", 0.1122, 0.3629, 0.2873], ["O", 0.8478, 0.7779, 0.0644], ["O", 0.4594, 0.1033, 0.7484], ["N", 0.8901, 0.4431, 0.8247]]}, "run_times": ["r²SCAN and HSE06 on the channel's crystal in our DFT code (8 atoms): 120 s on 16 vCPUs (Intel Xeon).", "melt, quench and vibrations of the glass with PET-MAD, 6 runs (111 atoms): 2,369 to 2,764 s each on 4 vCPUs (AMD EPYC).", "r²SCAN relaxation of the glass in our DFT code, 6 runs (111 atoms): 261 to 869 s each on 16 vCPUs (AMD EPYC, Intel Xeon).", "levels of the glass in our DFT code, once with HSE06 and twice with dielectric-dependent PBE0, 6 runs (111 atoms): 520 to 758 s each on 16 vCPUs (AMD EPYC, Intel Xeon).", "melt and quench of the insulator on the channel with PET-MAD, 10 runs (233 atoms): 593 to 1,568 s each on 16 vCPUs (AMD EPYC, Intel Xeon).", "r²SCAN relaxation of the stack in our DFT code, 10 runs (233 atoms): 239 to 787 s each on 16 vCPUs (AMD EPYC, Intel Xeon)."]}